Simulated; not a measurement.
{"formula": "YNiIr2B", "space_group": "P4/mmm", "property": "relaxed structure and formation energy", "method": {"name": "r²SCAN", "program": "our DFT code", "known_error": "On alloys and other crystals with few anions or none in our tests, it missed measured formation enthalpies by 0.05 eV per atom and volumes by 1.5% on average. Its competing phases and elements may have used any of our builds. Put on one zero, their energies agreed within 0.13 meV per atom in nine of ten, but about one magnetic run in fifty ended in another state."}, "notes": ["A learned potential took the relaxation's first steps, and DFT finished it. No distortion of lower symmetry was looked for, except any that an order of spins or orbitals brings, so the crystal may be unstable against one.", "The values with spin–orbit coupling rest on a further run, with no atom moved. All the others leave it out. In our tests on six compounds, our DFT code and VASP differed by 0.01 eV per atom on average in the coupling's effect on the formation energy.", "The hull is built from a list of measured and predicted phases of these elements, in the same method. Most of those were relaxed by a learned potential and then loosely by DFT, which in a few left the potential's cell as it was.", "In our tests the cohesive energies of 22 transition metals missed by 0.4 eV per atom on average, and a compound carries its elements' errors in proportion.", "The states at the Fermi level are averaged over about 0.1 eV.", "Our list of phases has no other structure of this formula, so none was compared."], "structure": {"cell": {"a": 4.177, "c": 4.06}, "sites": [["Y", "1a", 0, 0, 0], ["Ni", "1c", 0.5, 0.5, 0], ["Ir", "2e", 0, 0.5, 0.5], ["B", "1d", 0.5, 0.5, 0.5]], "relaxed_in": "r²SCAN", "before_relaxation": {"source": "a calculated one from the Alexandria database", "space_group": "P4/mmm", "cell": {"a": 4.208, "c": 4.097}, "sites": [["Y", "1a", 0, 0, 0], ["Ni", "1c", 0.5, 0.5, 0], ["Ir", "2e", 0, 0.5, 0.5], ["B", "1d", 0.5, 0.5, 0.5]]}}, "values": {"formation_energy_eV_per_atom": -0.655, "energy_above_hull_meV_per_atom": 51, "cohesive_energy_eV_per_atom": 6.5, "band_gap_eV": 0.0, "states_at_fermi_level_per_eV_per_atom": 0.15, "unenhanced_sommerfeld_coefficient_mJ_per_K2_per_mol_of_atoms": 0.36, "density_g_per_cm3": 12.73, "volume_Å3_per_atom": 14.17, "magnetic_order": "none", "formation_energy_with_spin_orbit_eV_per_atom": -0.631, "band_gap_with_spin_orbit_eV": 0.0, "states_at_fermi_level_with_spin_orbit_per_eV_per_atom": 0.15, "dimensions_of_bonding": 3, "is_polar": false, "nearest_neighbours_Å": {"Ni–B": 2.03, "Ir–B": 2.09, "Y–Ir": 2.91}, "neighbours": {"Y": "8 Ir at 2.91 Å and 4 Ni at 2.95 Å [cuboctahedron]", "Ni": "2 B at 2.03 Å (180° apart), 8 Ir at 2.91 Å and 4 Y at 2.95 Å", "Ir": "2 B at 2.09 Å (180° apart), 4 Y at 2.91 Å, 4 Ni at 2.91 Å and 4 Ir at 2.95 Å", "B": "2 Ni at 2.03 Å and 4 Ir at 2.09 Å [BNi₂Ir₄ octahedron]"}, "lowest_mixture_of_other_formulas": [{"formula": "YIr2", "space_group": "Fd-3m", "share_of_atoms": 0.35, "formation_energy_eV_per_atom": -0.872, "structure_is_from": "the Materials Project"}, {"formula": "YNi12B6", "space_group": "R-3m", "share_of_atoms": 0.317, "formation_energy_eV_per_atom": -0.398, "structure_is_from": "the Materials Project"}, {"formula": "Y2Ir5B4", "space_group": "Fmmm", "share_of_atoms": 0.183, "formation_energy_eV_per_atom": -0.825, "structure_is_from": "OQMD"}, {"formula": "Y2Ir5B2", "space_group": "R-3m", "share_of_atoms": 0.15, "formation_energy_eV_per_atom": -0.815, "structure_is_by_analogy": true}], "energy_above_that_mixture_meV_per_atom": 51}, "notes_on_the_results": {"notes": ["The formation energy is relative to hcp Y (ferromagnetic in r²SCAN, unlike the real metal; the moments lower that metal by about 40 meV per Y atom), ferromagnetic fcc Ni, fcc Ir and α-rhombohedral B.", "No lower state came from starting with parallel or opposed spins.", "Its electrons could fill whole bands, but these overlap the next by at least 0.90 eV."]}, "run_times": {"relaxation_and_ground_state": ["The learned potential PET-OMat, first guess at the structure, which DFT may not use (5 atoms): 9 s on 4 vCPUs (AMD EPYC).", "Our DFT code, r²SCAN single point, 10 runs: from 6 s (5 atoms, 432 k-points, light settings) to 21 s (10 atoms, 216 k-points, spin-polarised, light settings) on 4 vCPUs (AMD EPYC), summing to 1.9 min.", "Our DFT code, r²SCAN relaxation (5 atoms, 588 k-points, 4 steps): 9 s on 4 vCPUs (AMD EPYC).", "Our DFT code, r²SCAN single point with band energies (5 atoms, 588 k-points, bands at 270 k-points): 10 s on 4 vCPUs (AMD EPYC).", "Our DFT code, r²SCAN single point with density of states (5 atoms, 250 k-points, 2,000-point k-mesh for the density of states): 11 s on 4 vCPUs (AMD EPYC).", "Our DFT code, r²SCAN+SOC single point with density of states (5 atoms, 250 k-points, 2,000-point k-mesh for the density of states): 13 s on 16 vCPUs (AMD EPYC).", "Together these used 14 vCPU-minutes."]}}